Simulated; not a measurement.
{"formula": "Cs4CaSn3Br12", "space_group": "Im-3m", "property": "relaxed structure and formation energy", "method": {"name": "r²SCAN+rVV10", "program": "dft"}, "notes": ["A learned potential took the relaxation's first steps, and DFT finished it. No distortion of lower symmetry was looked for, except any that an order of spins or orbitals brings, so the crystal may be unstable against one.", "The values with spin–orbit coupling rest on a further run, with no atom moved. All the others leave it out.", "The hull is built from a list of measured and predicted phases of these elements, in the same method. Most of those were relaxed by a learned potential and then loosely by DFT, which in a few left the potential's cell as it was.", "A label such as Br1 counts that element's sites, in the structure's order.", "The formation energy is relative to bcc Cs, fcc Ca, grey Sn and solid Br₂.", "Our list of phases has no other structure of this formula, so none was compared.", "The gap of a halide in r²SCAN+rVV10 is typically 25 to 35% too narrow, by our tests.", "With spin–orbit coupling a gap in r²SCAN+rVV10 is usually too narrow, so it needn't be nearer the real one than the gap without."], "caution": "Some of these results are doubtful; see the notes after them.", "structure": {"cell": {"a": 11.516}, "sites": [["Cs", "8c", 0.25, 0.25, 0.25], ["Ca", "2a", 0, 0, 0], ["Sn", "6b", 0, 0.5, 0.5], ["Br", "12d", 0.25, 0, 0.5], ["Br", "12e", 0.2467, 0, 0]], "relaxed_in": "r²SCAN+rVV10", "before_relaxation": {"source": "a calculated one from the Alexandria database", "space_group": "Im-3m", "cell": {"a": 11.738}, "sites": [["Cs", "8c", 0.25, 0.25, 0.25], ["Ca", "2a", 0, 0, 0], ["Sn", "6b", 0, 0.5, 0.5], ["Br", "12d", 0.25, 0, 0.5], ["Br", "12e", 0.2467, 0, 0]]}}, "values": {"formation_energy_eV_per_atom": -1.565, "energy_above_hull_meV_per_atom": 15, "cohesive_energy_eV_per_atom": 3.24, "band_gap_eV": 1.6, "density_g_per_cm3": 4.1, "volume_Å3_per_atom": 38.18, "magnetic_order": "none", "formation_energy_with_spin_orbit_eV_per_atom": -1.558, "band_gap_with_spin_orbit_eV": 1.31, "dimensions_of_bonding": 3, "is_polar": false, "nearest_neighbours_Å": {"Ca–Br": 2.84, "Sn–Br": 2.88, "Cs–Br": 4.07}, "neighbours": {"Cs": "12 Br at 4.07 Å [CsBr₁₂ cuboctahedron]", "Ca": "6 Br at 2.84 Å [CaBr₆ octahedron]", "Sn": "6 Br (4 at 2.88 and 2 at 2.92 Å) [SnBr₆ octahedron]", "Br1": "2 Sn at 2.88 Å (180° apart) and 4 Cs at 4.07 Å", "Br2": "1 Ca at 2.84 Å, 1 Sn at 2.92 Å and 4 Cs at 4.07 Å"}, "lowest_mixture_of_other_formulas": [{"formula": "CsSn2Br5", "space_group": "I4/mcm", "share_of_atoms": 0.514, "formation_energy_eV_per_atom": -1.18, "structure_is_from": "the Materials Project"}, {"formula": "CsCaBr3", "space_group": "Pm-3m", "share_of_atoms": 0.25, "formation_energy_eV_per_atom": -2.254, "structure_is_from": "the Materials Project"}, {"formula": "Cs4SnBr6", "space_group": "R-3c", "share_of_atoms": 0.236, "formation_energy_eV_per_atom": -1.741, "structure_is_by_analogy": true}], "energy_above_that_mixture_meV_per_atom": 15}, "notes_on_the_results": {"notes": ["Through its 6 Br, Ca shares corners with 6 Sn. Through its 6 Br, Sn shares corners with 2 Ca and 4 Sn (Sn–Br–Sn 180°). That count leaves out Cs.", "No moments survive from a start with parallel spins.", "Whether the band gap is direct is left open, since the calculated cell is nearly 4 copies of a smaller one, whose bands it folds together."], "on_the_method": {"known_error": "On compounds with a large volume per atom in our tests, it missed measured formation enthalpies by 0.06 eV per atom and volumes by 1.7% on average. Its competing phases and elements may have used any of our builds. Put on one zero, their energies agreed within 0.13 meV per atom in nine of ten, but about one magnetic run in fifty ended in another state."}}, "run_times": {"relaxation_and_ground_state": ["The learned potential PET-MAD, first guess at the structure, which DFT may not use (20 atoms): 19 s on 4 vCPUs (AMD EPYC).", "r²SCAN+rVV10 single point, 2 runs (20 atoms): 14 s (3×3×3 k-mesh, spin-polarised) and 14 s (2×2×2 k-mesh) on 4 vCPUs (Intel Xeon).", "r²SCAN+rVV10 relaxation, 2 runs (20 atoms): 11 s (4×4×4 k-mesh, 2 steps) and 16 s (3×3×3 k-mesh, 5 steps) on 16 vCPUs (Intel Xeon).", "r²SCAN+rVV10 single point with band energies, 2 runs (20 atoms, 3×3×3 k-mesh): 12 s (bands at 11 k-points) and 14 s (bands at 22 k-points) on 16 vCPUs (Intel Xeon).", "r²SCAN+rVV10+SOC single point with band energies, 2 runs (20 atoms, 2×2×2 k-mesh): 9 s (with a search for the band edges over many further k-points) and 14 s (bands at 6 k-points) on 16 vCPUs.", "Together these used 23 vCPU-minutes."]}}